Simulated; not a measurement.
{"material": "amorphous Si₆₈N₂₄O₈ at 2.502 g/cm³", "nominal_atomic_percent": {"N": 24.0, "O": 8.0, "Si": 68.0}, "how_its_cells_were_made": "Learned potentials (NEPs) cooled 6 melts of about 100 atoms (starting temperature 3100 to 3900 K) at 5.4 to 27 K/ps, at the stated density. Of several coolings of each, the amorphous one of lowest energy was annealed by the learned potential PET-MAD. The amorphous ones were 6 from NEP89. VASP, in r²SCAN+rVV10 without spin, then relaxed each glass's atoms at 0 K. Springs hindered gas molecules from forming while it was hot. The density is an input. So fast a quench leaves far more dangling bonds than a real film has, and the composition may really crystallise or unmix.", "cell": "Number 6 of 6. One cell's values scatter about the glass's.", "atoms_in_the_cell": {"N": 24, "O": 8, "Si": 68}, "structure": {"method": "A learned potential's quench, last relaxed in r²SCAN+rVV10 by our DFT code.", "cubic_cell_side_angstrom": 11.636, "positions_angstrom": {"N": [[3.31, 2.9, 5.24], [5.98, 3.2, 4.76], [4.75, 7.93, 8.87], [2.76, 3.97, 1.72], [3.92, 7.09, 4.75], [5.81, 9.87, 10.42], [0.44, 2.29, 2.06], [2.91, 0.51, 6.78], [2.39, 0.72, 3.81], [8.28, 11.02, 9.01], [5.81, 6.92, 6.91], [5.05, 2.96, 7.47], [3.27, 10.26, 9.12], [10.88, 2.34, 11.29], [10.1, 4.39, 1.4], [5.51, 0.17, 8.32], [4.29, 5.53, 11.6], [7.71, 4.02, 2.77], [3.63, 9.85, 4.04], [9.18, 1.8, 1.91], [7.52, 1.13, 3.67], [5.07, 5.18, 2.82], [4.99, 0.49, 4.95], [4.44, 9.8, 6.63]], "O": [[7.42, 7.03, 9.58], [8.92, 5.07, 7.42], [6.73, 9.35, 7.83], [7.07, 1.41, 6.44], [10.47, 2.77, 7.9], [10.43, 2.21, 5.47], [6.86, 5.78, 4.68], [9.81, 6.08, 10.6]], "Si": [[8.22, 10.86, 0.82], [0.95, 1.7, 3.62], [6.95, 3.67, 11.22], [0.74, 8.61, 5.93], [9.65, 10.45, 8.01], [11.08, 6.69, 5.32], [2.6, 5.41, 7.68], [6.9, 9.1, 4.39], [8.65, 0.42, 10.4], [1.86, 3.68, 4.59], [0.91, 10.86, 11.52], [6.17, 8.31, 2.27], [6.44, 1.51, 4.93], [4.24, 9.07, 10.07], [6.25, 1.71, 7.84], [0.51, 3.47, 10.78], [10.56, 10.38, 5.77], [9.23, 6.59, 6.75], [1.52, 10.1, 9.4], [5.34, 8.59, 7.41], [1.78, 5.13, 2.64], [1.49, 1.32, 7.49], [0.77, 4.89, 6.22], [8.95, 7.43, 10.14], [6.41, 4.52, 3.74], [3.97, 11.1, 7.74], [0.73, 8.24, 8.3], [2.68, 8.37, 4.38], [9.15, 9.65, 4.07], [4.96, 10.35, 5.04], [3.92, 3.67, 8.66], [11.19, 8.01, 1.47], [11.47, 2.79, 6.6], [11.08, 5.28, 9.82], [10.52, 2.65, 1.33], [9.93, 7.51, 3.37], [2.2, 2.31, 9.5], [2.59, 0.91, 11.42], [6.62, 10.55, 8.97], [11.61, 0.0, 8.61], [4.53, 6.83, 3.08], [8.96, 0.29, 2.99], [10.69, 0.8, 4.58], [2.94, 10.96, 2.89], [9.16, 8.7, 0.43], [10.02, 8.2, 8.3], [8.15, 7.11, 1.84], [6.02, 10.16, 0.52], [1.57, 6.45, 9.5], [8.36, 4.82, 1.35], [4.73, 3.67, 5.88], [1.75, 2.79, 0.98], [9.55, 3.98, 8.5], [3.39, 1.16, 5.18], [4.29, 6.08, 6.13], [7.88, 2.5, 9.48], [5.95, 6.68, 8.95], [11.39, 5.55, 1.42], [2.5, 7.39, 2.06], [4.39, 4.39, 1.4], [5.2, 4.87, 10.24], [10.9, 0.71, 10.69], [7.6, 2.33, 2.41], [5.64, 2.35, 1.09], [7.16, 7.05, 5.66], [4.42, 0.23, 1.09], [3.16, 6.93, 11.41], [1.33, 9.57, 1.77]]}}, "density": {"method": "It's an input.", "g_per_cm3": 2.5}, "pressure": {"method": "The static pressure at that density, in r²SCAN+rVV10 by our DFT code.", "known_error": "It was within 1.5 GPa of VASP's in 19 films. It depends on the quench, and isn't a prediction of a deposited film's stress.", "gpa": -2.5}, "thermal_conductivity": {"method": "Calculated by the harmonic theory of Allen and Feldman, in r²SCAN+rVV10 without spin, by our plane-wave PAW DFT code. That relaxed the cell's atoms again at its volume, to 0.003 eV/Å, and found its force constants by perturbation theory, at 500 eV and the k-point (¼, ¼, ¼). They were interpolated to 4×4×4 wavevectors, with the long-ranged forces of the Born charges. A mode's diffusivity sums its couplings to the others by the heat flux, and we gave that sum's delta function a Gaussian's standard deviation of 1.3 meV, which is four spacings of the lower half of the modes. The modes have Bose–Einstein statistics, and the structure is frozen at every temperature. Anharmonicity, the long free paths of sound waves, any electrons' heat and a film's interfaces are left out.", "known_error": "It failed its check, and can read far too low. For 17 films of silicon nitride, silicon and carbon at room temperature, it gave a median 0.7 of the measured value, and 0.4 to 1.0 for eight in ten. It told them apart no better than one constant does. Hydrogenated silicon came out at a third of the measured value, and a bulk diamond-like carbon at under a tenth. Three carbon films read 0.8 to 1.5 at room temperature, and 0.4 to 0.9 at 100 K.", "cautions": ["Some of these results are doubtful; see the notes after them."], "at_300_k_w_per_m_k": 0.86, "along_x_y_and_z_at_300_k_w_per_m_k": [0.876, 0.889, 0.814], "by_temperature_w_per_m_k": {"100 K": 0.452, "150 K": 0.634, "200 K": 0.745, "250 K": 0.815, "300 K": 0.86, "400 K": 0.913, "500 K": 0.942, "600 K": 0.958}, "notes_on_the_results": {"cautions": ["In this cell, halving or doubling the Gaussian changes the value at 100 K by 17%."]}}, "dielectric_response": {"method": "Perturbation theory in r²SCAN+rVV10 by our DFT code, on a shifted 2×2×2 mesh, with the ions' part from the harmonic modes at Γ. One soft mode can dominate that part in a cell.", "known_error": "These weren't checked against measurements, and defect levels in a quenched cell's gap can inflate them. In 16 cells the electronic constant was a median 7% above that of a method in VASP, and the static one 11%.", "electronic_dielectric_constant": 11.2, "static_dielectric_constant": 15.0, "mean_born_charges_e": {"N": -3.2, "O": -2.7, "Si": 1.45}}, "run_times": ["r²SCAN+rVV10 relaxation, perturbation theory with a field and Allen–Feldman sums in our DFT code (100 atoms): 749 s on 16 vCPUs (AMD EPYC)."]}